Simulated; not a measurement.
{"formula": "ScSnNbO6", "space_group": "P4_2nm", "property": "electronic permittivity and Born charges", "method": {"name": "HSE06 perturbation theory, with the ions held, on the structure from r²SCAN", "program": "dft", "known_error": "In our tests of HSE06 on 19 crystals without moments, the electronic permittivity was typically 2% from the measured one, and at worst 35% too low."}, "notes": ["The indices and the reflectance, at normal incidence, hold well below the gap and above the vibrations, and the polarisability is by Clausius and Mossotti's relation. A single permittivity is a mean over directions, and the single index and the reflectance follow from the mean electronic permittivity. The principal indices are listed lowest first, and the birefringence is their spread.", "Tensors have x along a and y in the plane of a and b, and a Born tensor is that of the atom at its site's listed position, with a row for each direction of the field. An element's sites are numbered in the structure's order.", "The structure's stability wasn't tested in HSE06.", "The values leave out spin–orbit coupling.", "The remaining notes are on the crystal's structure and ground state.", "The gap in r²SCAN is typically 20 to 30% too narrow, by our tests."], "values": {"electronic_permittivity": 4.47, "refractive_index": 2.11, "principal_refractive_indices": [2.073, 2.073, 2.193], "birefringence": 0.12, "reflectance_below_the_gap": 0.128, "electronic_polarisability_Å3_per_formula_unit": 13.8, "electronic_permittivity_tensor": [[4.3, 0, 0], [0, 4.3, 0], [0, 0, 4.81]], "born_charges_e": [{"site": "Sc", "mean": 4.17, "tensor": [[3.99, -0.53, 0], [-0.53, 3.99, 0], [0, 0, 4.51]]}, {"site": "Sn", "mean": 4.71, "tensor": [[4.59, -0.48, 0], [-0.48, 4.59, 0], [0, 0, 4.96]]}, {"site": "Nb", "mean": 7.05, "tensor": [[6.73, -0.71, 0], [-0.71, 6.73, 0], [0, 0, 7.68]]}, {"site": "O1", "mean": -2.64, "tensor": [[-2.35, -0.99, 0.57], [-0.99, -2.35, 0.57], [0.49, 0.49, -3.23]]}, {"site": "O2", "mean": -2.63, "tensor": [[-2.36, -1.03, -0.61], [-1.03, -2.36, -0.61], [-0.57, -0.57, -3.19]]}, {"site": "O3", "mean": -2.69, "tensor": [[-2.95, -1.61, 0.02], [-1.61, -2.95, 0.02], [-0.08, -0.08, -2.16]]}]}, "structure": {"cell": {"a": 4.772, "c": 9.456}, "sites": [["Sc", "2a", 0, 0, 0], ["Sn", "2a", 0, 0, 0.3318], ["Nb", "2a", 0, 0, 0.668], ["O", "4c", 0.1896, 0.1896, 0.5033], ["O", "4c", 0.1944, 0.1944, 0.8227], ["O", "4c", 0.2032, 0.2032, 0.1692]], "relaxed_in": "r²SCAN", "starting_structure": "a calculated one from the Alexandria database"}, "ground_state": {"method": "r²SCAN", "program": "dft", "energy_above_hull_meV_per_atom": 47, "magnetic_order": "none"}, "run_times": {"this_property": ["HSE06 single point (18 atoms, 18 k-points): 15 s on 16 vCPUs (Intel Xeon).", "HSE06 DFPT permittivity and Born charges with their ground state (18 atoms, 18 k-points, further k-points of its own for the field's response): 55 s on 16 vCPUs (AMD EPYC).", "Together these used 19 vCPU-minutes."]}}